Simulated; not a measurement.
{"formula": "Sr2Au5Al3", "space_group": "Ibam", "property": "Bader charges", "method": {"name": "r²SCAN, with Bader's analysis of the density", "program": "our DFT code", "known_error": "In our tests on over 100 crystals, our DFT code's and VASP's mean charges of an element differed by 0.01 e in the median, and by about 0.3 e at most, in perchlorates, where our DFT code's match a calculation with all the electrons."}, "notes": ["Sites are numbered by element in the order of the structure's list, and are given only where an element's atoms differ by 0.05 e or more.", "A Bader charge is not an oxidation state: in a salt it's usually smaller, and in an alloy it also counts how the atoms share the space.", "Our own script averages the atoms' charges, and gives any maximum of the density on a bond between two like atoms of a non-metal or metalloid to those atoms.", "Electrons between the atoms, as in an electride, count as an atom's unless the density has a maximum there.", "The values leave out spin–orbit coupling."], "structure": {"cell": {"a": 10.651, "b": 12.663, "c": 6.397}, "sites": [["Sr", "8j", 0.2352, 0.1341, 0], ["Au", "4a", 0, 0, 0.25], ["Au", "8g", 0, 0.2667, 0.25], ["Au", "8j", 0.1597, 0.4004, 0], ["Al", "4b", 0.5, 0, 0.25], ["Al", "8j", 0.1054, 0.8666, 0]], "relaxed_in": "r²SCAN", "starting_structure": "a calculated one from the Alexandria database"}, "values": {"mean_charges_e": {"Sr": 1.45, "Au": -1.56, "Al": 1.63}, "charges_of_unlike_sites_e": {"Au1": -1.75, "Au2": -1.22, "Au3": -1.8, "Al1": 1.53, "Al2": 1.67}, "mean_basin_volumes_Å3": {"Sr": 18.5, "Au": 30.1, "Al": 9.4}}, "ground_state": {"method": "r²SCAN", "program": "our DFT code", "energy_above_hull_meV_per_atom": 48, "magnetic_order": "none"}, "run_times": {"this_property": ["Our DFT code, r²SCAN single point with Bader charges (20 atoms, 256 k-points): 15 s on 16 vCPUs (AMD EPYC)."]}}